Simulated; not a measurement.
{"formula": "YOF", "space_group": "R-3m", "property": "point defect", "of": {"defect": "interstitial Ru"}, "method": {"name": "HSE06 supercell at one k-point, with the atoms relaxed from where r²SCAN left them after a search in PBEsol, and corrected for its size, with r²SCAN's changes of energy in a larger supercell of 132 atoms", "program": "VASP 6.6.1, with our DFT code for the band gap and the permittivities, and pydefect 0.10.1 for the correction", "known_error": "Twelve levels of V to Ni in five semiconductors, none an oxide or halide, lay 0.2 eV too near the valence band on average and up to 0.75; those tests had no larger supercell, no relaxation in the hybrid and no 4d or 5d guest. This method failed a later check on impurities of many sorts, though it would have passed without the cases in Ge. It missed 11 of 52 measured levels, and we allowed at most a fifth. With each missed one put at a band edge, it was off by 17% of the gap on average, and a guess of mid-gap by 24%. That leaves out 54 more, which it hadn't settled or hadn't been run for. Of the 33 in hosts other than Ge it missed 2, and was off by 9%, against that guess's 24%."}, "notes": ["Charges from +4 to −2 were calculated, in a supercell of 66 atoms whose images lie 10.0 Å apart. There, at one mean-value k-point, away from Γ, VASP relaxed 18 defect structures with PBEsol, and then, with r²SCAN, the best at each charge that the defect held. A relaxation stops, often at its first step in the second functional, once it is predicted to gain under 4 meV more in the first or 8 meV in the second, and that gain is counted. One that runs out of steps may have up to 50 meV left. The size correction (after Kumagai and Oba) uses a static permittivity of 11.7 to 12.5 by axis.", "Each charge's spin was chosen at a k-point that splits degenerate levels, and in PBEsol unless another came close there, so a higher one may be the true one. Only its likeliest places were calculated, so a lower one may have been missed. Only the nearest neighbours are listed, so longer bonds may be left out.", "The remaining notes are on the crystal's structure and ground state.", "The gap in r²SCAN is typically 20 to 30% too narrow, by our tests."], "caution": "Some of these results are doubtful; see the notes after them.", "structure": {"cell": {"a": 3.797, "c": 18.905}, "sites": [["Y", "6c", 0, 0, 0.2415], ["O", "6c", 0, 0, 0.1213], ["F", "6c", 0, 0, 0.3696]], "relaxed_in": "r²SCAN", "starting_structure": "a measured one from the Crystallography Open Database"}, "values": {"host_band_gap_eV": 6.64, "stable_charges": [4, 3, 2, 1, 0, -1, -2], "transition_levels": [{"charges": "+4/+3", "above_valence_band_eV": 0.15, "below_conduction_band_eV": 6.49}, {"charges": "+3/+2", "above_valence_band_eV": 1.95, "below_conduction_band_eV": 4.69}, {"charges": "+2/+1", "above_valence_band_eV": 3.99, "below_conduction_band_eV": 2.65}, {"charges": "+1/0", "above_valence_band_eV": 4.69, "below_conduction_band_eV": 1.96}, {"charges": "0/-1", "above_valence_band_eV": 5.98, "below_conduction_band_eV": 0.66}, {"charges": "-1/-2", "above_valence_band_eV": 6.14, "below_conduction_band_eV": 0.5}], "capture_of_a_carrier": {"charge_before": 1, "captures": "hole", "zero_phonon_line_eV": 3.99, "relaxation_energy_eV": 1.53, "mean_phonon_energy_meV": 55, "huang_rhys_factor": 27.8, "classical_barrier_to_nonradiative_capture_eV": 0.99, "emission_peak_if_radiative_eV": 2.46, "emission_width_at_300_K_eV": 0.77}}, "ground_state": {"method": "r²SCAN", "program": "our DFT code", "energy_above_hull_meV_per_atom": 0, "magnetic_order": "none"}, "notes_on_the_results": {"notes": ["VASP then relaxed the perfect cell and seven of the defect's structures in HSE06, on the same lattice. The perfect cell's atoms moved by up to 0.01 Å, which gained 0.02 eV, and the defect's structures were given the same moves beforehand. The valence-band top is the perfect cell's highest level, moved by r²SCAN's step from its k-point to the true top, and the gap of 6.6 eV is HSE06's by our DFT code.", "With r²SCAN, VASP also relaxed the states that are stable or nearly so in a larger supercell, of 132 atoms whose images lie 12.8 Å apart, and corrected them likewise. That changed their energies by −0.45 eV at +4, −0.17 eV at +3, −0.04 eV at +2, +0.02 eV at +1, −0.01 eV at 0, +0.03 eV at −1 and +0.06 eV at −2. HSE06 wasn't run in that cell, and its energies at those charges are given the same changes. A still larger cell might move a level by up to as much again, either way.", "As the Fermi level rises through the gap, the defect's charge goes from +4 to +3, then +2, then +1, then 0, then −1, then −2. (+4/+3) lies 0.15 eV above the valence-band top and 6.49 eV below the conduction-band bottom. (+3/+2) lies 1.95 eV above the valence-band top and 4.69 eV below the conduction-band bottom. (+2/+1) lies 3.99 eV above the valence-band top and 2.65 eV below the conduction-band bottom. (+1/0) lies 4.69 eV above the valence-band top and 1.96 eV below the conduction-band bottom. (0/−1) lies 5.98 eV above the valence-band top and 0.66 eV below the conduction-band bottom. (−1/−2) lies 6.14 eV above the valence-band top and 0.50 eV below the conduction-band bottom.", "Counting from the valence-band top, the study from r²SCAN's energies, in the same gap, has (+4/+3) at 0.32 eV; (+3/+2) at 2.02 eV; (+2/+1) at 3.95 eV; (+1/0) at 4.59 eV; (0/−1) at 5.90 eV; (−1/−2) at 5.96 eV.", "At a charge of +2, it has 6 O at 2.16 Å. At a charge of +1, with one unpaired electron and 78% of the atoms' spin on one Ru, it has 6 O at 2.18 to 2.43 Å. At a charge of +3, with one unpaired electron and 93% of the atoms' spin on one Ru, it has 6 O at 2.11 Å. At a charge of 0, with two unpaired electrons and 76% of the atoms' spin on one Ru, it has 6 O at 2.36 Å, 6 Y at 2.71 Å and 2 F at 2.71 Å. At a charge of +4, it has 6 O at 2.13 Å and 2 F at 2.12 to 2.16 Å.", "The defect's own relaxation in HSE06 gained 0.03 eV at +4, 0.02 eV at +3, 0.01 eV at +2, 0.01 eV at +1, 0.00 eV at 0, 0.01 eV at −1 and 0.02 eV at −2.", "At a charge of +1 the defect can capture a hole from the valence-band top, which frees 3.99 eV. The atoms then move, by 2.5 amu^½ Å in mass-weighted distance, and give 1.53 eV to phonons, so the emission peaks at 2.46 eV. Of that relaxation, 0.46 eV is the correction for the cell's size, mostly for the ions' polarisation beyond it. The motion and its forces are only those within the cell. By the forces that set off that motion, the phonons' mean energy is 55 meV, and so the Huang–Rhys factor is 28. That makes the band 0.68 eV wide at half its height in the cold, and 0.77 eV at 300 K. The two states' parabolas cross 0.99 eV up, which is the classical barrier to capture without light. Any error in HSE06's gap passes into these energies. Stiff modes rule the phonons' mean energy, so the Huang–Rhys factor is a lower bound. This isn't the light of a transition within Ru's own d or f shells, which wasn't calculated. In our one test, HSE06 put the emission of C in GaN 0.6 eV too low.", "Where Ru has a partly filled d or f shell, its levels are less sure, since its starting structures and spins come from semilocal functionals, and a hybrid too can misplace such a shell. That near the valence-band top, and at so high a charge, (+4/+3) may not lie in the gap at all, given the error of the correction for the cell's size.", "The charge −1 is stable by only 0.08 eV, which is within this method's error, so it may not be stable at all. In the study in r²SCAN, the last hole at a charge of +4 is bound hardly more deeply, if at all, than one that traps itself in the perfect crystal, which gains 0.97 eV with its self-interaction avoided. So it may belong or pass to the host, and that charge may not be stable. In the study in r²SCAN, the last electron at a charge of −1 and −2 is bound hardly more deeply, if at all, than one that traps itself in the perfect crystal, which gains perhaps 0.66 eV with its self-interaction avoided. So it may belong or pass to the host, and those charges may not be stable. HSE06 often makes so wide a gap too narrow, by a few tenths of an eV or, in the widest, by over 2 eV, so levels may lie further from one edge or both than is given, and one just inside the true gap may be missed.", "The functionals r²SCAN, HSE06 and DD-RSH-CAM agree that this defect can turn positive (a donor level) or negative (an acceptor level), and that it is stable at a charge of +4, +3, +2, +1, 0, −1 and −2. A level counts here however deep it is, and needn't dope the crystal. Further charges may be stable in DD-RSH-CAM. Of the levels that can be compared, (+4/+3) differs most: r²SCAN, HSE06 and DD-RSH-CAM put it 5%, 2% and 10% of the way up their gaps, and differ by 8% of the gap. These results aren't independent: each hybrid starts from r²SCAN's structures and spins and tries no other charge, and r²SCAN takes HSE06's band edges.", "Across a series of dopants between the atoms in this crystal, r²SCAN, HSE06 and DD-RSH-CAM mostly agree on the trend of the levels that all three give as values. Among 5 dopants, 20 pairs of those levels have the same charges and lie at least 5% of the gap apart in some functional, and all three put 18 of these pairs in the same order. That leaves out any level that one of them doesn't settle, on which they may agree less. On whether a dopant can turn positive, negative, both or neither anywhere in the gap, they agree for 5 of the 5 whose stable charges all three give."]}, "run_times": {"this_property": ["Our DFT code, r²SCAN single point (6 atoms, 108 k-points): 3 s on 4 vCPUs (AMD EPYC).", "Our DFT code, HSE06 single point with band energies (6 atoms, 64 k-points, bands at 4 k-points): 24 s on 16 vCPUs (Intel Xeon).", "Our DFT code, r²SCAN single point with band energies (6 atoms, 256 k-points, bands at 4 k-points): 3 s on 4 vCPUs (AMD EPYC).", "Our DFT code, r²SCAN DFPT Γ-point phonons, permittivity and Born charges with their ground state (6 atoms, 108 k-points, further k-points of its own for the field's response): 9 s on 4 vCPUs (AMD EPYC).", "pydefect, finite-size charge corrections, 34 runs: 2 to 3 s each on 4 vCPUs, summing to 76 s.", "Its runs, timed or not, include those on the perfect crystal, and the semilocal search for the defect's structures."]}}